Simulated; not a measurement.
{"formula": "AgCd2GaS4", "space_group": "I-42m", "property": "band gap under pressure", "method": {"name": "r²SCAN, from cells of slightly less and more volume with the shape and atoms relaxed, at 0 K", "program": "dft", "known_error": "In our tests of r²SCAN on nine mostly stiff crystals without moments, the gap's dE/d ln V was on average 1.0 eV from the measured one and its dE/dP 7 meV per GPa, though a soft crystal's error per GPa can be many times that."}, "notes": ["The remaining notes are on the crystal's structure and ground state.", "r²SCAN puts Cu's and Ag's filled d levels too high, so such a compound's gap is typically 0.6 to 1.1 eV too narrow, and can close."], "values": {"gap_slope_with_pressure_meV_per_GPa": 39.1, "gap_slope_with_log_volume_eV": -2.49, "least_direct_gap_slope_with_log_volume_eV": -2.49, "hydrostatic_bulk_modulus_GPa": 63.7}, "structure": {"cell": {"a": 5.829, "c": 11.036}, "sites": [["Ag", "2a", 0, 0, 0], ["Cd", "4d", 0, 0.5, 0.25], ["Ga", "2b", 0, 0, 0.5], ["S", "8i", 0.2292, 0.2292, 0.3834]], "relaxed_in": "r²SCAN", "starting_structure": "a calculated one from the Alexandria database"}, "ground_state": {"method": "r²SCAN", "program": "dft", "energy_above_hull_meV_per_atom": 1, "band_gap_eV": 1.45, "magnetic_order": "none"}, "notes_on_the_results": {"notes": ["With 2% less and more volume (steps of 0.02 in ln V), and the shape and atoms relaxed, the pressure changes by +1.33 and −1.21 GPa, which is a bulk modulus of 63.7 GPa. Each 1% of volume changes a by 0.30% and c by 0.40%.", "The r²SCAN gap changes by +50 meV when squeezed and by −49 meV when stretched, so dE/d ln V is −2.49 eV and dE/dP is 39.1 meV per GPa.", "The gap stays direct, so the least direct gap has nearly the same slope."]}, "run_times": {"this_property": ["r²SCAN relaxation in a fixed cell, 7 runs (8 atoms, 200 k-points): from 13 s (1 step) to 18 s (2 steps) on 4 vCPUs (AMD EPYC), summing to 1.9 min.", "r²SCAN single point with band energies, 3 runs (8 atoms, 75 k-points, bands at 37 k-points): 10 to 12 s each on 4 vCPUs (AMD EPYC), summing to 34 s.", "Together these used 9.9 vCPU-minutes."]}}